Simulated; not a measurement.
{"formula": "K2UGeS4", "space_group": "P2/m", "property": "effective masses", "method": {"name": "r²SCAN+rVV10 without spin–orbit coupling or phonons, as the bare bands' conductivity masses, averaged over each edge's carriers at 300 K", "program": "The DFT code and BoltzTraP2 26.3.1"}, "notes": ["A carrier's mass is the harmonic mean over directions.", "The distance to the next band is the least at one k-point, among the states within 0.1 eV of the edge.", "The moments are held in their order, which a real crystal may have lost at 300 K. Another order, even of nearly the same energy, can halve or double a heavy mass.", "Values are capped at 50 mₑ. A heavier mass is only rough, and the interpolation's noise can make it far too light.", "In reality an actinide's 5f bands are much changed by spin–orbit coupling and by correlation, which are left out, so the figures for any edge that is made of them are only a rough guide.", "The remaining notes are on the crystal's structure and ground state.", "A partly filled 5f shell has several states in r²SCAN, and a calculation can end in one that is up to 0.1 eV per atom above the lowest, with another gap and another ranking of the magnetic orders.", "The ground state's moments on uranium are the spins alone, without the orbital moments that spin–orbit coupling brings. The real moments on uranium, and their order, may be quite different, or they may vanish.", "r²SCAN puts the filled 5f levels of uranium too high and the empty ones too low, so the real gap may be much wider than r²SCAN's.", "r²SCAN+rVV10 can choose the wrong magnetic order, or give one to a crystal that really has none."], "caution": "Some of these results are doubtful; see the notes after them.", "structure": {"cell": {"a": 6.977, "b": 4.07, "c": 7.505, "beta": 107.72}, "sites": [["K", "1a", 0, 0, 0], ["K", "1e", 0.5, 0.5, 0], ["U", "1f", 0, 0.5, 0.5], ["Ge", "1g", 0.5, 0, 0.5], ["S", "2m", 0.2321, 0, 0.702], ["S", "2n", 0.2581, 0.5, 0.3016]], "relaxed_in": "r²SCAN+rVV10", "starting_structure": "a calculated one from the Alexandria database"}, "values": {"electron_mass_mₑ": 6.9, "electron_masses_by_direction_mₑ": {"along b": 3.5, "along c": 7.0, "normal to the bc plane": "over 50"}, "electron_density_of_states_mass_mₑ": 5.2, "effective_density_of_conduction_states_at_300_K_per_cm3": 3e+20, "distance_to_the_next_conduction_band_of_its_spin_eV": 0.04, "hole_mass_mₑ": 1.9, "hole_masses_by_direction_mₑ": {"along b": 0.64, "along c": "over 50", "normal to the bc plane": "over 50"}, "hole_density_of_states_mass_mₑ": 5.0, "effective_density_of_valence_states_at_300_K_per_cm3": 2.8e+20, "distance_to_the_next_valence_band_of_its_spin_eV": 0.39}, "ground_state": {"method": "r²SCAN+rVV10", "program": "dft", "energy_above_hull_meV_per_atom": 66, "magnetic_order": "antiferromagnetic", "kind_of_order_is_decided_in_this_method": false}, "notes_on_the_results": {"notes": ["Electrons: 3.45 mₑ along b, 6.99 along c and 600 normal to the bc plane, with a harmonic mean of 6.91. Their density-of-states mass, with all bands and valleys, is 5.21 mₑ. At the edge's own wavevector, the next band of its spin lies 0.11 eV higher. Among the states within 0.1 eV of the edge, that vertical distance falls to about 0.04 eV.", "Holes: 0.64 mₑ along b, 190 along c and 54000 normal to the bc plane, with a harmonic mean of 1.91. Their density-of-states mass, with all bands and valleys, is 5.05 mₑ. At the edge's own wavevector, the next band of its spin lies 0.49 eV lower. Among the states within 0.1 eV of the edge, that vertical distance falls to about 0.39 eV.", "The gap of these bands, 0.68 eV, is well under HSE06's, 2.35, so their edges may be other states than the real ones, or have other shapes.", "The magnetic cell is twice as large as the crystal's primitive cell. That folds the bands, so the next band can be the same one, brought from another wavevector.", "The remaining notes are on the crystal's structure and ground state.", "The magnetic order is undecided, since the lowest states are too close to rank with confidence.", "The gap depends on the order: in r²SCAN+rVV10 and on the same k-points, another state, with a net moment of 2.0 μB per formula unit, has a gap that is 0.05 eV narrower."], "on_the_method": {"known_error": "We have no test on magnets or on bands as narrow as its electrons', whose masses depend strongly on the functional, and whose real carriers often hop as small polarons."}}, "run_times": {"this_property": ["r²SCAN+rVV10 single point with band energies, 5 runs (16 atoms, 100 k-points, spin-polarised): from 13 s (bands at 46 k-points) to 97 s (bands at 320 k-points) on 16 vCPUs, summing to 4.4 min.", "BoltzTraP2, band interpolation and Boltzmann transport (16 atoms, 10 bands, 434 irreducible k-points): 4 s on 4 vCPUs (AMD EPYC).", "Together these used 71 vCPU-minutes."]}}